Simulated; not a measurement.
{"formula": "Ho2Re3Si5", "space_group": "P4/mnc", "property": "orbital make-up of the electronic states", "method": {"name": "r²SCAN, with Löwdin's projections of the states", "program": "our DFT code", "known_error": "In our tests on 61 crystals, our DFT code and VASP agreed within 0.05 eV on a centre and 1 point on a share nine times in ten, but another choice of orbitals often changes a share by 10 to 60% of itself, and typically moves a centre by 0.1 eV, or by 0.3 for an early metal's d and 0.7 for a metal's p."}, "notes": ["Our DFT code projects the states on free atoms' orbitals, made orthogonal by Löwdin's method, and our own script averages over energy, so counts and shares are approximate.", "A shell's centre is the mean energy of the middle 80% of its filled states, over all its element's atoms, and its marks are the means around their 10% and 90% points. Its count includes its share of the bonds, so a formally empty shell has one too.", "Energies are from the Fermi level, and states are counted down to −12 eV, or −17 for Ho 5d and Si 3p. A shell may have gaps between its marks, so its centre is a mean and needn't be a level. Weight in a distant band can pull a mark far out, and the centre too.", "Densities of states are of both spins, and are converged to about 5%, except beside narrow peaks and in dips. Those at the Fermi level are averaged over about 0.1 eV, so beside a steep edge they take in its tail.", "The rest of the states lies in shells that aren't named, such as most elements' outer s, or in no orbital, as between the atoms. Most metals' empty p shells aren't projected on, so their neighbours' counts and shares take in part of that weight.", "The d shell of Ho is wide enough to take in part of the neighbours' states, so its weight in the filled states and at the Fermi level can be too high.", "These states are calculated without spin–orbit coupling, which would split Re 5d.", "The remaining notes are on the crystal's structure and ground state.", "Ho is calculated as trivalent, with its 4f electrons held in the core, so their moment and levels are left out. Its PAW file is pslibrary's, regenerated with an added f projector that was set by agreement with VASP.", "The ground state's values with spin–orbit coupling are our DFT code's without it, plus the changes that VASP finds in r²SCAN, since our DFT code can't add it with our PAW files that hold 4f electrons in the core."], "structure": {"cell": {"a": 10.934, "c": 5.48}, "sites": [["Ho", "8h", 0.0782, 0.2376, 0], ["Re", "4d", 0, 0.5, 0.25], ["Re", "8h", 0.3528, 0.6242, 0], ["Si", "4e", 0, 0, 0.2444], ["Si", "8g", 0.1722, 0.6722, 0.25], ["Si", "8h", 0.1861, 0.4732, 0]], "relaxed_in": "r²SCAN", "starting_structure": "a calculated one from the Materials Project"}, "values": {"filled_shells": {"Ho 5d": {"electrons_per_atom": 2.3, "centre_eV": -3.11, "lower_mark_eV": -8.1, "upper_mark_eV": -0.7}, "Re 5d": {"electrons_per_atom": 6.3, "centre_eV": -2.87, "lower_mark_eV": -6.2, "upper_mark_eV": -0.8}, "Si 3p": {"electrons_per_atom": 2.7, "centre_eV": -4.16, "lower_mark_eV": -8.2, "upper_mark_eV": -1.3}}, "states_at_the_fermi_level_per_eV_per_atom": 0.36, "mean_states_per_eV_per_atom_in_ranges_from_the_fermi_level": {"−1.5 to 0 eV": 0.54, "−0.3 to 0 eV": 0.33, "0 to 0.3 eV": 0.41, "0 to 1.5 eV": 0.36}, "shares_at_the_fermi_level_percent": {"Re 5d": 53, "Ho 5d": 20, "Si 3p": 18, "the rest": 9}, "states_at_the_fermi_level_per_eV_per_atom_of_its_element": {"Ho 5d": 0.36, "Re 5d": 0.64, "Si 3p": 0.13}}, "ground_state": {"method": "r²SCAN", "program": "our DFT code", "energy_above_hull_meV_per_atom": 0, "magnetic_order_without_4f_moments": "none"}, "notes_on_the_results": {"notes": ["Within 1.5 eV of the Fermi level the density of states, per eV and atom and averaged over about 0.1 eV, is highest (0.84) at −1.35 eV. Within 1.5 eV of the Fermi level it is lowest (0.17) at +1.30 eV."]}, "run_times": {"this_property": ["Our DFT code, r²SCAN single point with density of states (40 atoms, 112 k-points, 432-point k-mesh for the density of states): 2.1 min on 16 vCPUs (AMD EPYC)."]}}